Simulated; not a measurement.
{"formula": "BaY2O4", "space_group": "Pnma", "property": "effective masses", "method": {"name": "r²SCAN without spin–orbit coupling or phonons, as the bare bands' conductivity masses, averaged over each edge's carriers at 300 K", "program": "The DFT code and BoltzTraP2 26.3.1"}, "notes": ["A carrier's mass is the harmonic mean over directions.", "The distance to the next band is the least at one k-point, among the states within 0.1 eV of the edge.", "The remaining notes are on the crystal's structure and ground state.", "The gap in r²SCAN is typically 20 to 30% too narrow, by our tests."], "caution": "Some of these results are doubtful; see the notes after them.", "structure": {"cell": {"a": 10.412, "b": 3.455, "c": 12.126}, "sites": [["Ba", "4c", 0.2468, 0.25, 0.149], ["Y", "4c", 0.0736, 0.25, 0.3888], ["Y", "4c", 0.078, 0.25, 0.8911], ["O", "4c", 0.0709, 0.25, 0.5742], ["O", "4c", 0.2906, 0.25, 0.8406], ["O", "4c", 0.384, 0.25, 0.5183], ["O", "4c", 0.4814, 0.25, 0.283]], "relaxed_in": "r²SCAN", "starting_structure": "a calculated one from the Materials Project"}, "values": {"electron_mass_mₑ": 0.67, "electron_masses_by_direction_mₑ": {"along b": 0.4, "along c": 0.92, "along a": 1.2}, "electron_density_of_states_mass_mₑ": 0.74, "effective_density_of_conduction_states_at_300_K_per_cm3": 1.6e+19, "conduction_bottom_at": "Γ", "distance_to_the_next_conduction_band_eV": 0.39, "hole_mass_mₑ": 3.2, "hole_masses_by_direction_mₑ": {"along c": 2.6, "along b": 2.8, "along a": 4.9}, "hole_density_of_states_mass_mₑ": 3.6, "effective_density_of_valence_states_at_300_K_per_cm3": 1.7e+20, "valence_top_at": "Γ", "distance_to_the_next_valence_band_eV": 0.0}, "ground_state": {"method": "r²SCAN", "program": "dft", "energy_above_hull_meV_per_atom": 0, "magnetic_order": "none"}, "notes_on_the_results": {"notes": ["The remaining notes are on the crystal's structure and ground state.", "Learned potentials relaxed some other structures of this formula and put them higher, and DFT didn't calculate them, so one may still be lower."], "on_the_method": {"known_error": "We have no test on bands as narrow as its holes', whose masses depend strongly on the functional, and whose real carriers often hop as small polarons, while in our tests the electrons' masses of 12 semiconductors were 8% off HSE06's."}}, "run_times": {"this_property": ["r²SCAN single point with band energies, 6 runs (28 atoms, 24 k-points): from 13 s (bands at 34 k-points) to 2.0 min (bands at 320 k-points) on 16 vCPUs (AMD EPYC), summing to 5.2 min.", "BoltzTraP2, band interpolation and Boltzmann transport (28 atoms, 12 bands, 421 irreducible k-points): 12 s on 4 vCPUs (Intel Xeon).", "Together these used 85 vCPU-minutes."]}}